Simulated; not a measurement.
{"formula": "C17H14O6S", "space_group": "P-1", "property": "orbital make-up of the electronic states", "method": {"name": "r²SCAN+rVV10, with Löwdin's projections of the states", "program": "our DFT code", "known_error": "In our tests on 61 crystals, our DFT code and VASP agreed within 0.05 eV on a centre and 1 point on a share nine times in ten, but another choice of orbitals often changes a share by 10 to 60% of itself, and typically moves a centre by 0.1 eV, or by 0.3 for an early metal's d and 0.7 for a metal's p."}, "notes": ["Our DFT code projects the states on free atoms' orbitals, made orthogonal by Löwdin's method, and our own script averages over energy, so counts and shares are approximate.", "A shell's centre is the mean energy of the middle 80% of its filled states, over all its element's atoms, and its marks are the means around their 10% and 90% points. Its count includes its share of the bonds, so a formally empty shell has one too.", "Energies are from the valence-band top, and states are counted down to −12 eV. A shell may have gaps between its marks, so its centre is a mean and needn't be a level. Weight in a distant band can pull a mark far out, and the centre too.", "The shares of the highest filled and the lowest empty state are means over any states that are degenerate with them. Those within 0.3 eV can differ, since a flatter band nearby can outweigh that state.", "The rest of the states lies in shells that aren't named, such as most elements' outer s, or in no orbital, as between the atoms.", "The remaining notes are on the crystal's structure and ground state.", "In a crystal of molecules, the gap in r²SCAN+rVV10 was typically 35 to 45% narrower than by G₀W₀ in our tests."], "caution": "Some of these results are doubtful; see the notes after them.", "structure": {"cell": {"a": 7.722, "b": 9.011, "c": 10.79, "alpha": 98.33, "beta": 93.27, "gamma": 92.82}, "sites": [["C", "2i", 0.0159, 0.2449, 0.0965], ["C", "2i", 0.0744, 0.5103, 0.8219], ["C", "2i", 0.0872, 0.5542, 0.155], ["C", "2i", 0.1117, 0.6652, 0.8542], ["C", "2i", 0.1399, 0.0599, 0.6809], ["C", "2i", 0.1775, 0.3098, 0.0772], ["C", "2i", 0.2002, 0.9625, 0.5701], ["C", "2i", 0.2129, 0.4653, 0.1046], ["C", "2i", 0.1946, 0.8106, 0.5637], ["C", "2i", 0.2739, 0.1829, 0.4601], ["C", "2i", 0.2672, 0.0283, 0.467], ["C", "2i", 0.2618, 0.713, 0.4628], ["C", "2i", 0.3349, 0.2382, 0.3568], ["C", "2i", 0.3245, 0.9315, 0.3655], ["C", "2i", 0.3554, 0.4728, 0.7495], ["C", "2i", 0.3896, 0.137, 0.2587], ["C", "2i", 0.3848, 0.9838, 0.26], ["H", "2i", 0.0116, 0.875, 0.9282], ["H", "2i", 0.0508, 0.141, 0.6527], ["H", "2i", 0.077, 0.993, 0.7437], ["H", "2i", 0.1105, 0.6749, 0.176], ["H", "2i", 0.1412, 0.7558, 0.637], ["H", "2i", 0.2385, 0.7162, 0.8432], ["H", "2i", 0.2294, 0.2607, 0.5363], ["H", "2i", 0.25, 0.1259, 0.7335], ["H", "2i", 0.3395, 0.3576, 0.3525], ["H", "2i", 0.3363, 0.5163, 0.085], ["H", "2i", 0.3471, 0.5448, 0.6765], ["H", "2i", 0.4163, 0.5349, 0.8365], ["H", "2i", 0.4301, 0.3767, 0.7187], ["H", "2i", 0.4276, 0.9068, 0.1827], ["O", "2i", 0.1863, 0.4134, 0.7708], ["O", "2i", 0.2747, 0.0457, 0.985], ["O", "2i", 0.2703, 0.5781, 0.4546], ["O", "2i", 0.3244, 0.7804, 0.365], ["O", "2i", 0.4618, 0.1948, 0.1589], ["O", "2i", 0.4605, 0.2706, 0.9569], ["S", "2i", 0.3432, 0.1959, 0.0293]], "relaxed_in": "r²SCAN+rVV10", "starting_structure": "a measured one from the Crystallography Open Database"}, "values": {"filled_shells": {"C 2p": {"electrons_per_atom": 2.8, "centre_eV": -4.87, "lower_mark_eV": -9.4, "upper_mark_eV": -1.0}, "H 1s": {"electrons_per_atom": 0.7, "centre_eV": -5.43, "lower_mark_eV": -9.6, "upper_mark_eV": -2.8}, "O 2p": {"electrons_per_atom": 4.5, "centre_eV": -4.15, "lower_mark_eV": -8.3, "upper_mark_eV": -1.3}, "S 3p": {"electrons_per_atom": 1.5, "centre_eV": -7.4, "lower_mark_eV": -10.8, "upper_mark_eV": -3.9}}, "shares_within_0.3_eV_of_the_valence_band_top_percent": {"C 2p": 68, "O 2p": 28, "H 1s": 2, "the rest": 1}, "shares_within_0.3_eV_of_the_conduction_band_bottom_percent": {"C 2p": 80, "O 2p": 13, "H 1s": 3, "S 3p": 1, "the rest": 4}, "shares_of_the_highest_filled_state_percent": {"C 2p": 64, "O 2p": 32, "H 1s": 3, "the rest": 1}, "shares_of_the_lowest_empty_state_percent": {"C 2p": 81, "O 2p": 12, "H 1s": 3, "S 3p": 1, "the rest": 4}}, "ground_state": {"method": "r²SCAN+rVV10", "program": "our DFT code", "energy_above_hull_meV_per_atom": 247, "magnetic_order": "none"}, "notes_on_the_results": {"notes": ["What a shell has below the lowest energy that is counted, as in the 2s bands of N, O and F, is left out, so its count can be short. That limit may run through a band here, so the marks and centres of S 3p may depend on it.", "The remaining notes are on the crystal's structure and ground state.", "Its volume ends 7% smaller than in the measured structure from which it began. The calculation leaves out thermal and zero-point expansion."]}, "run_times": {"this_property": ["Our DFT code, r²SCAN+rVV10 single point with density of states (76 atoms, 36 k-points, 336-point k-mesh for the density of states): 3.0 min on 16 vCPUs (AMD EPYC)."]}}